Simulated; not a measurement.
{"material": "amorphous Hf₀.₆Nb₀.₄O₂.₂ on SiGe₃", "family": "amorphous insulators on silicon, germanium and other cubic channels", "design": {"channel": "SiGe3", "host": "Hf", "guest": "Nb", "share": 0.4, "nitrogen": 0}, "what": "one cell of amorphous Hf₀.₆Nb₀.₄O₂.₂", "formula": "Hf18Nb12O66", "method": "Quenched from the melt with the learned potential PET-MAD, which also gave the vibrations, and relaxed with its cell in r²SCAN (our DFT code). The gap with vibrations is from one snapshot, so its difference from the gap at rest is noisy. A gap is at Γ. It passes over one filled level for every 20 anions, and up to as many empty ones that are spread over fewer than ten atoms. The optical permittivity is from r²SCAN in VASP.", "check_against_measurements": {"summary": "This method failed its check, against internal photoemission from one group on 12 channels and photoemission from seven groups on silicon. Between channels, a change in the insulator's conduction edge over the channel's valence edge was 0.68 eV off (root mean square), where 0.5 was allowed and predicting no change gives 0.70. A change of insulator was 0.69 eV off for electrons, against 0.64, and 0.87 for holes, against 0.92. Without silica, both were about twice as far off as predicting no change. Against internal photoemission, the conduction edges of insulators other than silica lay 0.5 eV too low on silicon, on average, and 0.5 eV too high on germanium. Barriers for holes were 0.7 eV too high on average, and Al₂O₃'s and HfO₂'s on silicon 0.9 to 2.3 eV too high. Nine of the alloy channels weren't compared, SiGe among them. The channel's gap, which the barrier for electrons subtracts, is unchecked, as are the density, the permittivity and the bonds.", "properties": {}}, "caveats": ["By our own rule, a cell is partly crystallised if its cations' strongest Bragg peak is over half a perfect crystal's. Glassy ones have 0.15 to 0.4 of it, and some lie between.", "The hybrid's gaps of these glasses can miss those of real films by about 2 eV either way. Silica's is 9.9 eV against a measured 8.9 (Afanas'ev and Stesmans, 2000)."], "quench_ps": 13.8, "partly_crystallised": false, "density_g_cm3": 6.275, "optical_permittivity_zz": 3.982, "gap_ev": {"r2scan": 4.032, "hse06": 5.1, "dielectric_dependent_pbe0": 5.879, "dielectric_dependent_pbe0_with_vibrations": 5.506}, "cations": {"Hf": {"anions_around": 6.111, "median_bond_angstrom": 2.092}, "Nb": {"anions_around": 5.167, "median_bond_angstrom": 1.918}}, "largest_force_left_ev_angstrom": 0.017, "structure_from_learned_potential": {"lattice_angstrom": [[11.22, 0.0, 0.0], [0.0, 11.22, 0.0], [0.0, 0.0, 11.22]], "sites_fractional": [["O", 0.9934, 0.9166, 0.1791], ["O", 0.7877, 0.9301, 0.6378], ["Hf", 0.7434, 0.4629, 0.9054], ["Hf", 0.4913, 0.3741, 0.9747], ["O", 0.0005, 0.4107, 0.6754], ["O", 0.8107, 0.5283, 0.4764], ["O", 0.9375, 0.1004, 0.8883], ["O", 0.4316, 0.8347, 0.3264], ["Nb", 0.7465, 0.1616, 0.2511], ["Hf", 0.7355, 0.098, 0.5836], ["O", 0.5521, 0.8845, 0.8474], ["Nb", 0.9936, 0.0035, 0.0314], ["O", 0.5387, 0.7031, 0.6304], ["Hf", 0.9216, 0.8174, 0.5857], ["O", 0.834, 0.4713, 0.081], ["O", 0.0683, 0.8802, 0.9475], ["Hf", 0.1616, 0.3444, 0.3511], ["O", 0.4291, 0.6764, 0.1281], ["O", 0.079, 0.2007, 0.4078], ["O", 0.23, 0.8214, 0.1599], ["Nb", 0.3184, 0.9293, 0.2532], ["O", 0.0331, 0.9519, 0.5393], ["O", 0.3011, 0.0802, 0.5559], ["Hf", 0.6654, 0.8788, 0.9905], ["Nb", 0.5115, 0.5978, 0.4983], ["O", 0.1429, 0.747, 0.3807], ["Hf", 0.581, 0.3346, 0.7006], ["O", 0.2128, 0.7326, 0.6586], ["O", 0.8761, 0.576, 0.8417], ["O", 0.0814, 0.4187, 0.0154], ["O", 0.873, 0.7991, 0.4146], ["O", 0.2572, 0.7294, 0.9147], ["Hf", 0.987, 0.2543, 0.7474], ["Nb", 0.8084, 0.653, 0.3713], ["Nb", 0.9895, 0.5023, 0.1253], ["O", 0.3895, 0.2578, 0.6606], ["O", 0.1067, 0.1208, 0.0666], ["Hf", 0.1869, 0.2734, 0.0274], ["O", 0.3385, 0.486, 0.9902], ["O", 0.6424, 0.0557, 0.9579], ["Nb", 0.4198, 0.1992, 0.4947], ["Nb", 0.5422, 0.0638, 0.812], ["Hf", 0.6514, 0.8127, 0.7042], ["Nb", 0.1705, 0.8197, 0.7946], ["O", 0.1608, 0.2437, 0.8491], ["O", 0.1149, 0.1681, 0.6404], ["O", 0.9813, 0.6779, 0.0559], ["O", 0.3739, 0.029, 0.1363], ["O", 0.8417, 0.122, 0.1094], ["O", 0.4185, 0.1063, 0.3532], ["O", 0.2479, 0.28, 0.2081], ["O", 0.8419, 0.8979, 0.9918], ["O", 0.7661, 0.0919, 0.4012], ["O", 0.5068, 0.2431, 0.845], ["Nb", 0.2938, 0.6325, 0.0511], ["Hf", 0.9071, 0.7453, 0.908], ["O", 0.3378, 0.3197, 0.4239], ["O", 0.2017, 0.9939, 0.3541], ["Nb", 0.1732, 0.6458, 0.5042], ["O", 0.7455, 0.3244, 0.2696], ["O", 0.6888, 0.172, 0.7581], ["O", 0.0261, 0.3964, 0.248], ["O", 0.6115, 0.5216, 0.033], ["O", 0.6746, 0.311, 0.9986], ["O", 0.6397, 0.714, 0.4206], ["O", 0.8784, 0.1818, 0.6283], ["O", 0.578, 0.9971, 0.6572], ["O", 0.5038, 0.3543, 0.163], ["O", 0.167, 0.5983, 0.1575], ["O", 0.7428, 0.4234, 0.7092], ["O", 0.5969, 0.135, 0.2021], ["O", 0.8686, 0.3228, 0.8765], ["O", 0.3824, 0.053, 0.8348], ["O", 0.35, 0.628, 0.486], ["O", 0.0098, 0.6509, 0.5688], ["Hf", 0.5539, 0.7231, 0.2541], ["Hf", 0.7808, 0.1787, 0.9382], ["O", 0.001, 0.7898, 0.7588], ["O", 0.3622, 0.2423, 0.0179], ["O", 0.1981, 0.9696, 0.753], ["Hf", 0.4175, 0.1975, 0.1911], ["O", 0.5346, 0.5417, 0.3231], ["Hf", 0.8748, 0.5308, 0.6531], ["Hf", 0.065, 0.7584, 0.2125], ["O", 0.721, 0.6295, 0.2253], ["Hf", 0.6496, 0.4592, 0.193], ["O", 0.7915, 0.704, 0.6479], ["O", 0.1549, 0.4912, 0.4529], ["O", 0.5651, 0.4592, 0.8303], ["O", 0.5292, 0.4555, 0.5713], ["Hf", 0.2673, 0.1492, 0.7392], ["O", 0.6229, 0.8451, 0.1517], ["O", 0.588, 0.2166, 0.5382], ["O", 0.7254, 0.752, 0.8708], ["Nb", 0.1344, 0.0708, 0.495], ["O", 0.9525, 0.6229, 0.274]]}, "structure_after_r2scan": {"lattice_angstrom": [[11.352, 0.221, 0.005], [0.221, 11.255, 0.095], [0.005, 0.095, 11.154]], "sites_fractional": [["O", 0.9904, 0.9103, 0.1763], ["O", 0.7841, 0.9315, 0.6384], ["Hf", 0.747, 0.4611, 0.9108], ["Hf", 0.4943, 0.3747, 0.9757], ["O", 0.0007, 0.4035, 0.6743], ["O", 0.8172, 0.5276, 0.4756], ["O", 0.9359, 0.0962, 0.8833], ["O", 0.4335, 0.838, 0.328], ["Nb", 0.7411, 0.1602, 0.2495], ["Hf", 0.7332, 0.1001, 0.5831], ["O", 0.5558, 0.8929, 0.8481], ["Nb", 0.9933, 0.9993, 0.029], ["O", 0.5392, 0.7121, 0.6348], ["Hf", 0.919, 0.8174, 0.5838], ["O", 0.8463, 0.4701, 0.0748], ["O", 0.0736, 0.8793, 0.9456], ["Hf", 0.1617, 0.3449, 0.3525], ["O", 0.4415, 0.6849, 0.1276], ["O", 0.0849, 0.2055, 0.4158], ["O", 0.2366, 0.8237, 0.1633], ["Nb", 0.3186, 0.936, 0.2542], ["O", 0.0325, 0.944, 0.5366], ["O", 0.2935, 0.0705, 0.552], ["Hf", 0.6694, 0.8829, 0.9906], ["Nb", 0.5097, 0.6108, 0.5023], ["O", 0.1398, 0.7402, 0.3812], ["Hf", 0.5923, 0.3472, 0.699], ["O", 0.2062, 0.7197, 0.664], ["O", 0.8776, 0.5722, 0.8409], ["O", 0.0903, 0.4105, 0.0214], ["O", 0.864, 0.7994, 0.4155], ["O", 0.2661, 0.7337, 0.9151], ["Hf", 0.9809, 0.2471, 0.7465], ["Nb", 0.8126, 0.6524, 0.3685], ["Nb", 0.9948, 0.505, 0.121], ["O", 0.3591, 0.2559, 0.6402], ["O", 0.1035, 0.1123, 0.0637], ["Hf", 0.1888, 0.2597, 0.023], ["O", 0.3542, 0.5006, 0.9886], ["O", 0.6379, 0.0598, 0.9585], ["Nb", 0.4201, 0.1896, 0.4944], ["Nb", 0.5399, 0.0723, 0.8109], ["Hf", 0.6515, 0.816, 0.7061], ["Nb", 0.1696, 0.815, 0.7964], ["O", 0.1568, 0.2373, 0.8449], ["O", 0.1007, 0.1474, 0.6459], ["O", 0.9867, 0.6751, 0.0483], ["O", 0.3664, 0.043, 0.141], ["O", 0.8363, 0.1162, 0.1086], ["O", 0.4174, 0.0868, 0.3601], ["O", 0.2329, 0.2724, 0.2056], ["O", 0.8428, 0.8984, 0.9819], ["O", 0.763, 0.0911, 0.4014], ["O", 0.4989, 0.255, 0.829], ["Nb", 0.306, 0.6414, 0.0543], ["Hf", 0.9042, 0.7403, 0.9021], ["O", 0.3587, 0.3056, 0.3891], ["O", 0.193, 0.9915, 0.3493], ["Nb", 0.1736, 0.6409, 0.5092], ["O", 0.7394, 0.3228, 0.2692], ["O", 0.6878, 0.1722, 0.7602], ["O", 0.029, 0.4095, 0.258], ["O", 0.6157, 0.5147, 0.0409], ["O", 0.6725, 0.3059, 0.9937], ["O", 0.6398, 0.7144, 0.4228], ["O", 0.8697, 0.1854, 0.6254], ["O", 0.5718, 0.0064, 0.6555], ["O", 0.4985, 0.3575, 0.1678], ["O", 0.1752, 0.6011, 0.1518], ["O", 0.7477, 0.4262, 0.7079], ["O", 0.5913, 0.1398, 0.2085], ["O", 0.8663, 0.3171, 0.8783], ["O", 0.382, 0.064, 0.8386], ["O", 0.35, 0.6415, 0.4908], ["O", 0.0085, 0.6475, 0.5678], ["Hf", 0.5584, 0.7329, 0.2551], ["Hf", 0.7783, 0.1737, 0.9358], ["O", 0.9993, 0.7909, 0.7588], ["O", 0.3653, 0.2511, 0.0233], ["O", 0.2101, 0.9584, 0.7488], ["Hf", 0.409, 0.2084, 0.208], ["O", 0.5281, 0.5518, 0.3282], ["Hf", 0.8793, 0.5306, 0.6539], ["Hf", 0.0739, 0.7559, 0.21], ["O", 0.7203, 0.6227, 0.2287], ["Hf", 0.6349, 0.4606, 0.2077], ["O", 0.7929, 0.7063, 0.6527], ["O", 0.1745, 0.4839, 0.4636], ["O", 0.5725, 0.4633, 0.8334], ["O", 0.5279, 0.4643, 0.5739], ["Hf", 0.2592, 0.141, 0.7321], ["O", 0.6342, 0.8505, 0.1553], ["O", 0.5815, 0.2191, 0.542], ["O", 0.7231, 0.7493, 0.8756], ["Nb", 0.1321, 0.0633, 0.4948], ["O", 0.954, 0.6298, 0.2683]]}, "run_times": ["r²SCAN and HSE06 on the channel's crystal in our DFT code (8 atoms): 227 s on 16 vCPUs (AMD EPYC).", "melt, quench and vibrations of the glass with PET-MAD, 6 runs (96 atoms): 1,964 to 2,461 s each on 4 vCPUs (AMD EPYC).", "r²SCAN relaxation of the glass in our DFT code, 6 runs (96 atoms): 124 to 821 s each on 16 vCPUs (AMD EPYC).", "levels of the glass in our DFT code, once with HSE06 and twice with dielectric-dependent PBE0, 6 runs (96 atoms): 454 to 756 s each on 16 vCPUs (AMD EPYC, Intel Xeon).", "melt and quench of the insulator on the channel with PET-MAD, 10 runs (216 atoms): 1,114 to 1,412 s each on 16 vCPUs (AMD EPYC).", "r²SCAN relaxation of the stack in our DFT code, 10 runs (216 atoms): 258 to 770 s each on 16 vCPUs (AMD EPYC, Intel Xeon)."]}